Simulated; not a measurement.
{"formula": "K2LiInAs2", "space_group": "Cmce", "property": "point defect", "of": {"defect": "Mg on Li's site"}, "method": {"name": "r²SCAN+rVV10 supercell at one k-point, searched from several starting structures in PBEsol, corrected for its size, and set against HSE06's band edges", "program": "VASP 6.6.1, with our DFT code for the band edges and the permittivity, and pydefect 0.10.1 for the correction"}, "notes": ["Charges from +1 to −1 were calculated, in a supercell of 48 atoms whose images lie 11.9 Å apart. There, at one mean-value k-point, away from Γ, VASP relaxed ten defect structures with PBEsol, and then, with r²SCAN+rVV10, the best at each charge that the defect held. A relaxation stops, often at its first step in the second functional, once it is predicted to gain under 4 meV more in the first or 8 meV in the second, and that gain is counted. One that runs out of steps may have up to 50 meV left. The size correction (after Kumagai and Oba) uses a static permittivity of 9.0 to 14.0 by axis.", "Only the nearest neighbours are listed, so longer bonds may be left out.", "The remaining notes are on the crystal's structure and ground state.", "The gap in r²SCAN+rVV10 is typically 20 to 30% too narrow, by our tests."], "caution": "Some of these results are doubtful; see the notes after them.", "structure": {"cell": {"a": 12.818, "b": 15.461, "c": 6.367}, "sites": [["K", "8e", 0.25, 0.1766, 0.25], ["K", "8f", 0, 0.1741, 0.7263], ["Li", "8d", 0.3805, 0, 0], ["In", "8d", 0.1319, 0, 0], ["As", "8e", 0.25, 0.3987, 0.25], ["As", "8f", 0, 0.0984, 0.2312]], "relaxed_in": "r²SCAN+rVV10", "starting_structure": "a measured one from the Crystallography Open Database"}, "values": {"host_band_gap_eV": 1.42, "stable_charges": [1, 0], "transition_levels": [{"charges": "+1/0", "above_valence_band_eV": 1.4, "below_conduction_band_eV": 0.02, "kind": "shallow donor"}], "formation_energy_with_fermi_level_at_valence_band_top_eV": {"+1": -0.62, "0": 0.78}, "formation_energy_with_fermi_level_in_mid_gap_eV": 0.09, "growth_for_these_energies": {"favours_the_defect": "most", "chemical_potentials_from_elements_at_0_K_eV": {"Mg": -1.24, "Li": -1.32}, "in_equilibrium_with": ["solid KInAs from Alexandria", "solid KMgAs from the Materials Project"]}}, "ground_state": {"method": "r²SCAN+rVV10", "program": "our DFT code", "energy_above_hull_meV_per_atom": 0, "magnetic_order": "none"}, "notes_on_the_results": {"notes": ["Aligned by the mean electrostatic potential, HSE06's valence-band top lies 0.18 eV below r²SCAN+rVV10's, and its conduction-band bottom 0.08 eV above r²SCAN+rVV10's, whose gap is 1.15 eV with the supercell's settings. Unless it is said below, a deep level stays put while those edges move, so its depth changes by that edge's shift.", "The level (+1/0) is shallow: no deeper state of its electron was found by a search that began in PBEsol, and a hydrogen-like model with a calculated band mass of 0.17 free-electron masses binds it by roughly 0.018 eV.", "At a charge of +1, it has 4 As at 2.72 Å, 1 Li at 3.09 Å and 3 In at 3.25 to 3.28 Å, where Li had 4 As at 2.75 to 2.79 Å, 1 Li at 3.06 Å and 3 In at 3.19 Å.", "At a charge of −1 the extra electrons spread widely from each of the search's usual starting structures that settled in PBEsol, whose conduction band lies too low. So four distorted starting structures were relaxed again at a k-point where that band lies 0.18 eV higher. None gave a settled structure with those electrons localised in the gap. A DX centre isn't ruled out.", "With the Fermi level less than 0.62 eV above the valence-band top its energy is below zero, so it would form until it had pushed the Fermi level back."], "on_the_method": {"known_error": "Twenty donors' levels were 0.15 eV from measured ones on average, but the seven deeper than 0.1 eV were 0.4 off and the worst 1.4; formation energies were 0.5 eV off for Schottky and Frenkel pairs, nearly all in halides, and a like calculation of neutral oxygen vacancies was 0.8 eV off."}}, "run_times": {"this_property": ["Our DFT code, r²SCAN single point (24 atoms, 16 k-points): 22 s on 4 vCPUs (AMD EPYC).", "Our DFT code, r²SCAN single point (24 atoms, 72 k-points): 12 s on 16 vCPUs (AMD EPYC).", "Our DFT code, r²SCAN single point with band energies (24 atoms, 16 k-points, bands at 31 k-points): 12 s on 16 vCPUs (AMD EPYC).", "Our DFT code, r²SCAN single point with band energies, 3 runs (24 atoms, 16 k-points): from 27 s (bands at 9 k-points) to 31 s (bands at 5 k-points) on 4 vCPUs (AMD EPYC), summing to 86 s.", "Our DFT code, HSE06 single point with band energies (24 atoms, 45 k-points, bands at 1 k-point): 5.1 min on 32 vCPUs (AMD EPYC).", "Our DFT code, r²SCAN single point with band energies (24 atoms, 45 k-points, bands at 4 k-points): 12 s on 16 vCPUs (AMD EPYC).", "Our DFT code, r²SCAN DFPT Γ-point phonons, permittivity and Born charges with their ground state (24 atoms, 45 k-points, further k-points of its own for the field's response): 2.9 min on 16 vCPUs (AMD EPYC).", "pydefect, finite-size charge corrections, 9 runs: 2 to 3 s each on 4 vCPUs (Intel Xeon), summing to 21 s.", "Its runs, timed or not, include those on the perfect crystal, and any on an element, but not those behind its hull of competing phases."]}}